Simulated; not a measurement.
{"material": "amorphous SiO₂/largely crystalline HfO₂ with an oxide layer of 75% Ho and 25% Ce", "family": "dipole layers between amorphous silica and largely crystalline hafnia", "design": {"dopant": "Ho", "codopant": "Ce", "share": 25}, "added_cations_1e14_per_cm2": {"Ce": 1.81, "Ho": 5.44}, "method": "Learned potentials made this structure. NEP89 quenched the two films, and PET-MAD relaxed them, and then, with every mass set to 25 u, melted the middle of the stack at 5000 K, held it at 3200 K for 4.5 ps, cooled it to 1400 K in 9 ps and then to 100 K, and relaxed it. r²SCAN in our DFT code at 500 eV (PAW, Γ point, dipole correction) then relaxed it for up to 12 steps, towards 0.12 eV/Å. Atoms tagged 0 stayed where the potentials put them, and those tagged 2 moved as one body. The undoped stacks' and crystalline oxides' values were calculated beforehand in our DFT code, with the same PAW files. A threshold shift is the vacuum step of a blank, which is the same stack with a layer of HfO₂, less this stack's. The learned potential is poor for open 4f shells, so it melted Y in place of Ho, and only the DFT relaxation tells the two apart. There Ho is trivalent, with its 4f electrons held in the core, so their levels are left out of the gap.", "check_against_measurements": "This method missed its check: for six elements, differences between mean shifts were 0.32 V off, where 0.25 was allowed and predicting no change gives 0.44. That supports a large change's direction, and not its size. The other quantities are unchecked. No measured shift was compared for Ce. No measured shift was compared for Ho.", "limits": "There is no silicon channel, gate metal or fixed charge, and the layer was put at the interface by hand. The potentials have no explicit long-range electrostatics. PET-MAD's energies favour large dipoles more than r²SCAN's do, so it probably exaggerates differences between layers. The slab's free faces can set its gap. The melt's height is fixed by an assumed volume for each oxide, which the added thickness mostly repeats.", "note": "This is one small glass. Its step scatters from glass to glass by 0.6 to 1.2 V, depending on the layer, so only the mean of many is a prediction. A state's shares are as our DFT code divides it among the atoms, and another division would give other shares.", "caution": "Some of these results are doubtful; see the notes after them.", "zero_of_the_shifts": "The blank only adds HfO₂ to HfO₂, which should shift nothing, yet its vacuum step lies 0.26 ± 0.05 V from that of the stack with no layer, for an unknown cause. So the zero of these shifts is unsure by about that much, and those from the blank were mostly more negative than the measured ones.", "threshold_shift_of_all_cells_V": {"mean": -0.411, "standard_error": 0.067, "cells": 126, "mean_from_the_stack_with_no_layer": -0.133}, "r2SCAN": {"vacuum_step_hafnia_less_silica_eV": -1.35, "slab_gap_eV": 1.698, "highest_filled_state_shares": {"O": 0.95, "Si": 0.03, "Hf": 0.01, "Ce": 0.01, "Ho": 0.01}, "lowest_empty_state_shares": {"O": 0.04, "Si": 0.0, "Hf": 0.0, "Ce": 0.96, "Ho": 0.0}, "threshold_shift_V": -0.143, "largest_force_left_eV_per_angstrom": 0.158, "dopants": {"Ce": {"effective_coordination_number": 4.54, "oxygen_bond_angstrom": 2.215, "share_of_its_oxygens_on_Si": 0.44, "share_of_its_oxygens_on_Hf": 0.56}, "Ho": {"effective_coordination_number": 5.19, "oxygen_bond_angstrom": 2.246, "share_of_its_oxygens_on_Si": 0.52, "share_of_its_oxygens_on_Hf": 0.52}}, "Si_O_Si_bridges": 40, "oxygens_on_one_Si": 16, "O_O_bonds": 0}, "HSE06_on_that_structure": {"vacuum_step_hafnia_less_silica_eV": -1.461, "slab_gap_eV": 3.255}, "structure_from_the_learned_potentials": {"cell_angstrom": [10.5, 10.5, 29.0], "elements": "O Si Si O O Si Si O O Si O O Si O O O O O Si O O O O O O O O O Si O O Si O O O Si Si O O O Si O O O Si O O Si O O Si Si Si O Si O O O O Si O O Si Si Si O Si Si O O O O Hf Hf O Hf Hf O O O Hf Hf O O O O O O O O O O Hf O O O Hf Hf Hf O O O O O O Hf O Hf O O O O O O O O O Hf Hf Hf O O O Hf O O O Hf O O Hf Hf Hf O O Hf O O Hf O O Hf O Hf O Ce O Ho O O O Ho O O Ho Ho O O Ho Ho O O O Ce O", "tags": "100010111110100100110000101010101110111100001000010111000110101000100110121112112212122212122221121221112221121211222221211111121211212222111122111111111111111111111", "positions_angstrom": [[10.011, 10.421, 10.015], [2.773, 7.508, 6.048], [5.548, 6.995, 6.852], [3.584, 1.217, 7.793], [3.122, 0.614, 10.523], [3.217, 6.475, 8.558], [10.204, 5.323, 10.596], [2.164, 2.379, 12.296], [6.178, 9.948, 16.434], [7.469, 3.307, 14.721], [7.655, 2.596, 9.25], [2.497, 7.604, 7.647], [3.123, 1.071, 12.138], [8.548, 8.969, 5.89], [0.393, 4.509, 6.626], [10.079, 7.374, 19.566], [6.854, 7.806, 7.364], [10.115, 5.268, 8.989], [3.592, 1.706, 9.403], [4.633, 1.33, 12.642], [9.142, 8.653, 8.46], [6.147, 5.694, 6.09], [2.276, 0.732, 5.66], [8.913, 0.657, 7.427], [0.567, 4.02, 11.041], [10.33, 0.14, 5.283], [2.345, 0.054, 13.088], [8.212, 4.478, 7.334], [1.833, 9.101, 13.525], [4.796, 1.503, 5.51], [8.695, 5.67, 11.049], [2.027, 4.667, 6.58], [2.988, 6.784, 10.115], [8.355, 0.465, 12.108], [5.183, 1.927, 9.69], [0.05, 9.358, 8.881], [6.104, 3.232, 9.353], [9.02, 3.605, 14.928], [8.526, 8.469, 11.159], [2.603, 8.584, 14.821], [6.69, 4.342, 6.791], [7.545, 0.778, 5.166], [4.416, 7.71, 5.896], [2.776, 3.269, 6.17], [8.606, 10.048, 10.794], [5.593, 3.934, 7.933], [2.401, 5.958, 5.612], [9.656, 5.201, 7.442], [9.346, 6.672, 6.831], [6.918, 3.938, 13.285], [8.824, 0.057, 5.895], [2.153, 3.676, 11.326], [1.732, 7.537, 10.847], [1.106, 8.507, 9.734], [1.202, 10.078, 5.988], [2.55, 5.073, 8.068], [4.798, 6.534, 8.212], [0.543, 6.54, 11.227], [2.835, 3.095, 9.891], [6.364, 1.635, 5.924], [6.031, 3.99, 10.756], [6.475, 1.238, 7.506], [8.039, 7.013, 11.771], [3.366, 1.736, 6.277], [7.773, 1.135, 8.489], [0.888, 9.844, 7.578], [7.338, 8.789, 16.483], [8.456, 7.984, 7.156], [6.737, 3.186, 5.678], [2.95, 4.863, 12.118], [7.5, 0.057, 9.678], [1.851, 8.677, 5.394], [4.635, 3.039, 19.7], [4.556, 2.106, 23.408], [8.102, 9.252, 17.91], [7.982, 2.915, 19.732], [1.042, 8.744, 19.731], [2.804, 0.957, 23.832], [8.45, 8.929, 15.339], [7.749, 6.643, 18.973], [2.802, 10.023, 22.304], [6.308, 10.022, 22.302], [3.071, 1.016, 16.179], [4.555, 3.359, 21.826], [4.435, 4.168, 17.961], [6.307, 8.649, 23.773], [9.806, 8.648, 23.784], [8.066, 8.611, 21.821], [6.242, 1.748, 20.025], [2.803, 6.21, 23.833], [2.449, 7.338, 19.342], [4.555, 0.634, 22.017], [9.803, 4.768, 22.308], [8.055, 5.886, 22.013], [6.306, 0.957, 23.831], [2.797, 9.789, 20.21], [8.235, 8.378, 19.732], [4.555, 7.356, 23.404], [2.873, 5.371, 14.535], [1.047, 8.61, 21.821], [8.057, 3.361, 21.824], [9.738, 9.829, 20.12], [3.198, 6.325, 16.417], [9.87, 2.045, 19.748], [1.054, 0.637, 22.015], [2.802, 4.77, 22.311], [4.554, 5.884, 22.018], [1.085, 3.221, 19.663], [6.293, 4.336, 20.067], [6.307, 3.398, 23.779], [7.937, 1.372, 18.233], [8.057, 0.637, 22.012], [2.816, 1.996, 19.717], [9.861, 4.521, 20.246], [1.054, 3.359, 21.828], [2.801, 8.649, 23.772], [6.305, 6.208, 23.831], [8.057, 2.104, 23.406], [6.305, 4.77, 22.308], [3.021, 5.63, 18.31], [4.556, 8.609, 21.821], [0.909, 5.575, 14.478], [2.469, 3.792, 15.781], [9.939, 0.776, 18.038], [4.808, 6.704, 18.724], [8.269, 4.138, 18.162], [1.066, 2.052, 17.914], [8.057, 7.356, 23.404], [0.228, 9.126, 13.819], [9.801, 3.396, 23.782], [6.258, 0.336, 18.381], [2.768, 0.676, 18.094], [1.052, 7.357, 23.405], [2.879, 4.526, 20.149], [9.802, 6.205, 23.833], [9.805, 10.018, 22.306], [9.805, 0.953, 23.833], [1.053, 5.885, 22.017], [4.299, 8.364, 19.666], [4.365, 3.976, 14.134], [4.476, 6.634, 14.042], [9.558, 5.683, 18.567], [2.805, 3.399, 23.784], [1.054, 2.103, 23.41], [1.039, 4.763, 18.221], [4.335, 2.614, 15.731], [4.744, 1.61, 18.028], [6.596, 2.002, 12.175], [6.44, 6.9, 11.529], [9.737, 6.026, 16.63], [1.058, 9.913, 18.1], [9.119, 0.257, 14.331], [9.85, 1.062, 16.135], [6.269, 9.384, 19.936], [4.36, 8.136, 15.874], [6.396, 5.36, 17.707], [7.277, 1.698, 14.326], [4.153, 9.476, 18.03], [9.879, 7.171, 14.709], [0.275, 4.005, 16.016], [8.378, 6.89, 13.321], [6.537, 7.376, 16.482], [6.472, 3.735, 15.961], [5.335, 5.396, 12.483], [2.221, 8.163, 12.23]]}, "structure_after_r2SCAN": {"cell_angstrom": [10.5, 10.5, 29.0], "elements": "O Si Si O O Si Si O O Si O O Si O O O O O Si O O O O O O O O O Si O O Si O O O Si Si O O O Si O O O Si O O Si O O Si Si Si O Si O O O O Si O O Si Si Si O Si Si O O O O Hf Hf O Hf Hf O O O Hf Hf O O O O O O O O O O Hf O O O Hf Hf Hf O O O O O O Hf O Hf O O O O O O O O O Hf Hf Hf O O O Hf O O O Hf O O Hf Hf Hf O O Hf O O Hf O O Hf O Hf O Ce O Ho O O O Ho O O Ho Ho O O Ho Ho O O O Ce O", "tags": "100010111110100100110000101010101110111100001000010111000110101000100110121112112212122212122221121221112221121211222221211111121211212222111122111111111111111111111", "positions_angstrom": [[10.018, 10.426, 10.007], [2.773, 7.508, 6.048], [5.548, 6.995, 6.852], [3.584, 1.217, 7.793], [3.161, 0.494, 10.502], [3.217, 6.475, 8.558], [10.144, 5.225, 10.586], [1.987, 2.147, 12.201], [5.977, 9.57, 16.08], [7.377, 2.965, 14.604], [7.63, 2.572, 9.282], [2.497, 7.604, 7.647], [3.076, 0.943, 12.109], [8.548, 8.969, 5.89], [0.393, 4.509, 6.626], [9.91, 6.952, 19.261], [6.854, 7.806, 7.364], [10.115, 5.268, 8.989], [3.567, 1.634, 9.399], [4.53, 1.389, 12.638], [9.142, 8.653, 8.46], [6.147, 5.694, 6.09], [2.276, 0.732, 5.66], [8.913, 0.657, 7.427], [0.407, 3.85, 11.004], [10.33, 0.14, 5.283], [2.529, -0.129, 13.164], [8.212, 4.478, 7.334], [1.649, 9.05, 13.428], [4.796, 1.503, 5.51], [8.629, 5.642, 10.961], [2.027, 4.667, 6.58], [2.984, 6.752, 10.116], [8.25, 0.455, 12.009], [5.152, 1.922, 9.718], [0.05, 9.358, 8.881], [6.079, 3.222, 9.338], [8.956, 2.966, 14.816], [8.565, 8.444, 11.14], [2.043, 8.21, 14.759], [6.69, 4.342, 6.791], [7.545, 0.778, 5.166], [4.416, 7.71, 5.896], [2.776, 3.269, 6.17], [8.598, 10.012, 10.747], [5.593, 3.934, 7.933], [2.401, 5.958, 5.612], [9.656, 5.201, 7.442], [9.346, 6.672, 6.831], [7.006, 3.724, 13.169], [8.824, 0.057, 5.895], [1.988, 3.484, 11.272], [1.677, 7.451, 10.802], [1.042, 8.417, 9.698], [1.202, 10.078, 5.988], [2.55, 5.073, 8.068], [4.798, 6.534, 8.212], [0.561, 6.387, 11.2], [2.706, 2.959, 9.845], [6.364, 1.635, 5.924], [5.989, 4.013, 10.712], [6.475, 1.238, 7.506], [8.183, 6.986, 11.828], [3.366, 1.736, 6.277], [7.773, 1.135, 8.489], [0.888, 9.844, 7.578], [7.1, 8.375, 16.164], [8.456, 7.984, 7.156], [6.737, 3.186, 5.678], [2.791, 4.641, 12.074], [7.492, 0.006, 9.619], [1.851, 8.677, 5.394], [4.488, 2.598, 19.37], [4.402, 1.629, 23.086], [7.806, 8.818, 17.629], [7.833, 2.49, 19.401], [0.9, 8.292, 19.414], [2.651, 0.48, 23.51], [8.292, 8.556, 15.115], [7.596, 6.22, 18.667], [2.649, 9.546, 21.983], [6.154, 9.545, 21.981], [2.984, 0.64, 15.865], [4.402, 2.882, 21.504], [4.27, 3.748, 17.639], [6.154, 8.172, 23.451], [9.652, 8.171, 23.462], [7.913, 8.134, 21.5], [6.094, 1.312, 19.713], [2.649, 5.733, 23.511], [2.293, 6.903, 19.036], [4.402, 0.157, 21.695], [9.649, 4.291, 21.987], [7.901, 5.41, 21.691], [6.153, 0.48, 23.509], [2.643, 9.346, 19.899], [8.067, 7.944, 19.42], [4.401, 6.879, 23.083], [2.757, 5.124, 14.22], [0.893, 8.133, 21.5], [7.904, 2.884, 21.502], [9.583, 9.398, 19.778], [3.056, 6.018, 16.173], [9.722, 1.633, 19.476], [0.901, 0.16, 21.694], [2.648, 4.293, 21.989], [4.4, 5.407, 21.696], [0.949, 2.784, 19.344], [6.142, 3.902, 19.743], [6.153, 2.921, 23.457], [7.801, 0.945, 17.943], [7.904, 0.16, 21.691], [2.688, 1.551, 19.425], [9.742, 4.097, 19.927], [0.9, 2.882, 21.507], [2.647, 8.172, 23.451], [6.151, 5.732, 23.51], [7.904, 1.627, 23.085], [6.151, 4.294, 21.986], [2.876, 5.211, 18.018], [4.402, 8.132, 21.5], [0.794, 5.341, 14.254], [2.351, 3.429, 15.347], [9.823, 0.322, 17.825], [4.659, 6.238, 18.524], [8.118, 3.751, 17.861], [0.95, 1.584, 17.649], [7.903, 6.879, 23.082], [0.051, 9.252, 13.527], [9.647, 2.919, 23.461], [6.124, -0.086, 18.083], [2.633, 0.264, 17.779], [0.898, 6.88, 23.084], [2.72, 4.083, 19.832], [9.648, 5.728, 23.512], [9.652, 9.541, 21.985], [9.651, 0.476, 23.512], [0.899, 5.408, 21.696], [4.148, 7.935, 19.363], [4.45, 3.93, 13.997], [4.222, 6.564, 13.808], [9.408, 5.264, 18.273], [2.651, 2.922, 23.462], [0.9, 1.626, 23.089], [0.904, 4.316, 17.879], [4.214, 2.264, 15.362], [4.606, 1.183, 17.716], [6.512, 1.902, 12.022], [6.553, 6.952, 11.866], [9.689, 5.755, 16.374], [0.944, 9.45, 17.788], [8.791, -0.015, 14.202], [9.711, 0.501, 15.952], [6.095, 8.974, 19.662], [4.079, 7.879, 15.621], [6.216, 4.982, 17.46], [6.927, 1.423, 14.181], [3.99, 9.026, 17.712], [10.174, 7.185, 14.727], [0.184, 3.823, 15.67], [8.823, 6.755, 13.25], [6.249, 6.991, 16.178], [6.376, 3.455, 15.785], [5.445, 5.3, 12.513], [2.121, 8.148, 12.151]]}, "notes_on_the_results": {"known_limit": "Where our DFT code holds a lanthanide's 4f shell in the core, it uses pslibrary's PAW files with an added f projector. That projector was set by agreement with VASP, so a repeat in VASP isn't wholly independent. "}, "run_times": ["melt and quench of 2 cells with the learned potential PET-MAD, 64 runs (165 atoms): 2,097 to 5,542 s each on 4 vCPUs (AMD EPYC, Intel Xeon).", "r²SCAN relaxation in our DFT code, 128 runs (165 atoms): 341 to 6,477 s each on 16 vCPUs (AMD EPYC, Intel Xeon).", "HSE06 single point in our DFT code, 4 runs (165 atoms): 601 to 777 s each on 16 vCPUs (AMD EPYC)."]}